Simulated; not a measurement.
{"formula": "Zn2TiON2", "space_group": "Cmc2_1", "property": "refractive index and optical absorption", "method": {"name": "r²SCAN by independent particles, moved to HSE06's gap, without excitons, local fields, phonons or spin–orbit coupling", "program": "dft", "known_error": "In our tests on 54 crystals with direct gaps over 1.2 eV, it missed the refractive index measured below the gap by 3% on average, while Abbe numbers were about a quarter too high, and absorption near the edge was often only half the measured."}, "notes": ["The onsets share the error of HSE06's gap. In our tests on 25 oxides of early transition metals to which it gave 2 to 4 eV, HSE06 missed the measured gap, mostly an edge of absorption, by 0.4 eV on average, and was usually too wide.", "Coordinates of k are in the reciprocal axes of the conventional cell.", "The remaining notes are on the crystal's structure and ground state.", "The gap in r²SCAN is typically 20 to 30% too narrow, by our tests."], "structure": {"cell": {"a": 9.656, "b": 5.635, "c": 5.343}, "sites": [["Zn", "8b", 0.1786, 0.1464, 0], ["Ti", "4a", 0, 0.3331, 0.4812], ["O", "4a", 0, 0.3497, 0.8424], ["N", "8b", 0.1566, 0.1797, 0.3675]], "relaxed_in": "r²SCAN", "starting_structure": "a calculated one, made by putting other elements into a structure from the Materials Project or the Crystallography Open Database and relaxing it with the learned potential PET-OMat"}, "values": {"refractive_index_at_long_wavelengths": 2.34, "electronic_permittivity": 5.45, "refractive_index_at_589_nm": 2.43, "refractive_index_at_589_nm_by_polarisation": {"along a": 2.61, "along b": 2.36, "along c": 2.31}, "birefringence_at_long_wavelengths": 0.256, "birefringence_at_589_nm": 0.3, "abbe_number": 19, "onset_of_direct_absorption_at_1_per_μm_eV": 3.44, "onset_above_band_gap_eV": 0.07, "onset_of_direct_absorption_at_10_per_μm_eV": 4.3, "direct_absorption_at_589_nm_per_μm": 0, "efficiency_of_an_ideal_solar_cell_0.5_μm_thick_by_direct_absorption_percent": 1.3}, "ground_state": {"method": "r²SCAN", "program": "dft", "energy_above_hull_meV_per_atom": 18, "magnetic_order": "none"}, "notes_on_the_results": {"notes": ["Every transition is moved up by 1.04 eV, which makes the least direct gap 3.37 eV, as in HSE06. That is also its band gap.", "The transition across r²SCAN's least direct gap, at the zone-boundary point k = (1, 0, 0), is weak: its Kane energy 2|p|²/m is 0.32 eV, as a mean over polarisations (0.95 along a, 0.00 along b and 0.00 along c). The first transition at that point whose mean Kane energy is 1 eV or more lies 1.73 eV higher.", "Some polarisation reaches 1 per μm at 3.38 eV, and at 4.10 eV all of them do, a spread of 0.72 eV. By axis, it is first reached at 3.38 eV along a, 3.95 eV along b and 4.10 eV along c.", "Up to 10 eV, the mean ε₂, smoothed, has peaks of 6.8 at 5.0 eV, 7.6 at 5.8 eV and 8.5 at 6.6 eV."]}, "run_times": {"this_property": ["HSE06 single point with band energies (12 atoms, 64 k-points, bands at 1 k-point): 25 s on 16 vCPUs (AMD EPYC).", "r²SCAN single point with independent-particle optics, 2 runs (12 atoms, 120 k-points): 21 s (1 k-point for the optics, 28 empty bands) and 3.2 min (44 empty bands) on 4 vCPUs (AMD EPYC).", "Together these used 21 vCPU-minutes."]}}